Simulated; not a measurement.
{"formula": "Zr4CuC2N", "space_group": "R-3m", "property": "optical response and colour of a metal", "method": {"name": "r²SCAN", "program": "dft", "known_error": "In our tests on 21 metals, its reflectance near 633 nm missed the measured one by 4 percentage points in the median, but by 19 to 28 in copper, TiN and AuAl₂, and in an earlier test by 38 in VN."}, "notes": ["The spectrum is that of independent particles, without local fields or spin–orbit coupling. The free electrons' damping isn't calculated, but taken as 0.1 eV. The transitions between bands are smeared by 0.1 eV, and their lifetimes, which would smooth peaks and dips, are left out.", "A reflectance is a flat surface's at normal incidence, and the colour is that of its mirror reflection in daylight. They and ε are means over polarisations. The film is free-standing and has that mean ε, and the sunlight is AM1.5G. The sphere is far smaller than the wavelength, and a value for a range is a mean over photon energy. The dip is the lowest clear local minimum from 390 to 750 nm, and its place is only rough.", "The lowest plasmon is taken as the first energy at which ε₁ rises through zero with an ε₂ under 2, or under 5 if that zero is sharp. The strongest peak of energy loss can lie far higher. Over 8 eV ε₁ often grazes zero, so the plasmon can be many eV wide, and another zero could have counted. Its energy hasn't been tested against measurement."], "structure": {"cell": {"a": 3.318, "c": 35.743}, "sites": [["Zr", "6c", 0, 0, 0.1291], ["Zr", "6c", 0, 0, 0.3891], ["Cu", "3a", 0, 0, 0], ["C", "6c", 0, 0, 0.2419], ["N", "3b", 0, 0, 0.5]], "relaxed_in": "r²SCAN", "starting_structure": "a calculated one, made by putting other elements into a structure from the Materials Project or the Crystallography Open Database and relaxing it with the learned potential PET-OMat"}, "values": {"unscreened_plasma_energy_of_free_electrons_eV": 3.35, "least_unscreened_plasma_energy_over_polarisations_eV": 3.27, "polarisation_of_plasmon_and_onset": "none, as they are those of the mean ε", "lowest_plasmon_eV": 16.12, "interband_onset_eV": null, "reflectance_percent": {"450 nm": 44, "550 nm": 50, "633 nm": 48, "650 nm": 47}, "permittivity_at_633_nm": {"ε1": 5.5, "ε2": 18}, "dip_in_reflectance": {"wavelength_nm": 720, "reflectance_percent": 42}, "interband_ε2": {"0.5 eV": 50, "0.75 eV": 30, "1 eV": 14, "1.25 eV": 20, "1.5 eV": 18, "2 eV": 17, "3 eV": 10, "5 eV": 8.8}, "colour_CIELAB": {"L*": 76, "a*": -6, "b*": 6, "C*": 8}, "sunlight_absorbed_by_an_opaque_piece_percent": 50, "daylight_through_a_10_nm_film_percent": 25, "width_of_hyperbolic_range_eV": 0.0, "absorption_of_a_small_sphere_in_water_um2_per_um3": {"400 to 700 nm": 17, "700 to 1350 nm": 7.1}, "mean_interband_ε2_from_800_to_2500_nm": 23}, "ground_state": {"method": "r²SCAN", "program": "dft", "energy_above_hull_meV_per_atom": 90, "magnetic_order": "none"}, "notes_on_the_results": {"notes": ["The free electrons' plasma energy is 3.35 eV (3.4 across c and 3.3 along c). The mean ε₁ first rises through zero at 1.00 eV, but with an ε₂ of 15 that is too damped to count as a plasmon. The lowest zero that is sharp, or has little loss, is the plasmon at 16.12 eV.", "Up to 8 eV, the mean ε₂ of the transitions between bands has local peaks of 21 at 1.3 eV, 20 at 2.2 eV and 11 at 4.3 eV. It is already over 1 at 0.3 eV, the lowest energy that is looked at, so no onset is given. A clear window, in which it stays under 1 just above the plasmon, is looked for only where the plasmon lies under 5 eV.", "At 633 nm, by axis, ε is 4.3 + 21i across c and 8.0 + 13i along c. Depending on the polarisation, it reflects 52% across c and 41% along c, a contrast of 11 points.", "Between 0.5 and 5 eV, a small sphere of it in water absorbs with its most prominent peak at 1.64 eV, where its cross-section for each volume is 10 μm² per μm³ and ε is −0.94 + 12i for the polarisation that absorbs most. By 5 eV that cross-section has risen further, to 44. The sphere's plasmon needs ε₁ near −3.5 and a small ε₂.", "From 6.08 eV to 7.15 eV, ε₁ is negative for one polarisation and positive for another, and that is the widest of several such stretches. But to count as hyperbolic it has to be larger in size than ε₂ in both, and no such range is 0.05 eV wide. Within that stretch it comes nearest at 6.40 eV, where ε is 1.6 + 8.4i across c and −0.96 + 8.2i along c."]}, "run_times": {"this_property": ["r²SCAN single point with independent-particle optics (8 atoms, 675 k-points, 97 bands, k·p interpolation between the k-points): 74 s on 4 vCPUs (AMD EPYC)."]}}